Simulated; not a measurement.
{"material": "YZn₁₂ on GaN(10-10)", "family": "contacts to nitride semiconductors", "design": {"semiconductor": "GaN", "face": "(10-10)", "contact": "YZn12"}, "name": "YZn₁₂ on GaN(10-10)", "semiconductor": "GaN", "semiconductor_face": "(10-10)", "contact": "YZn12", "contact_structure": "relaxed from COD 1527707", "contact_space_group": "I4/mmm", "spin": "none, so any magnetic order is left out", "terminating_element": null, "segregated_element": null, "method": "Periodic cells of alternating semiconductor and contact, each with two interfaces and its own orientation of the contact, which takes the strain. The learned potential PET-MAD chose each cell's endings and arrangement. Our DFT code then relaxed all but the semiconductor's middle in r²SCAN (PAW, 480 eV). A barrier joins r²SCAN's Fermi level to the bulk's HSE06 band edges through the electrostatic potential in that middle, with spin–orbit coupling in the valence edge. It and the interface energy are means of the cell's two interfaces. The interface energy is against the bulk semiconductor and the strained contact, whose strain energy is the learned potential's, at the chemical potentials given, which are in the middle of any range that is left free, and against the pure element for any added atoms. That with no reservoir has each cell at the potentials that favour it least, of those that the two crystals allow. A relaxation has settled once its forces are under 0.12 eV/Å and the next step promises under 0.03 eV, or once they are under 0.35 eV/Å and two steps have gained under 0.03 eV.", "check_against_measurements": {"summary": "This method failed its comparison with measurements on such contacts. Against published electron barriers of 13 contacts on GaN and AlN, it was 1.16 eV off (root mean square), though studies of n-type and p-type layers differ by more than that among themselves. Within one study, the difference between two contacts was 1.00 eV off, which is worse than the 0.42 eV of predicting none. AlGaN₂, BN, most compounds and interface energies are unchecked. That comparison came before the search was made to favour stoichiometric faces, and a rerun of most of its cases was still worse than predicting none. The calculated gaps of GaN and AlN are 3.15 and 5.61 eV, against a measured 3.43 (Liu et al., MRS Proceedings) and 6.02 (Physical Review B 82, 075208, 2010). So these values are this method's, and aren't known to be a real contact's.", "properties": {}}, "notes": ["with one cell, the barrier is that of the arrangement found, and another search could give a different one", "every interface is clean and at 0 K; the search lets the outer 3 to 4 Å of each crystal mix, which for a reactive metal can take up most or all of the contact, as that may be only 11 Å thick", "the search is short and can miss the lowest arrangement, and the barriers have no image lowering or band bending", "the k-mesh is shifted to leave out the zone's centre, so states at a band's very edge aren't sampled; a negative barrier means that the Fermi level lies in the band, and its size is rough", "VASP supplied the band edges' small steps from the k-mesh to the true extrema, and the spin–orbit shift", "in choosing the cells, any more or less N than a stoichiometric face has was priced at whichever end of the semiconductor's range of chemical potentials favours it least"], "electron_barrier_eV": 1.2, "hole_barrier_eV": 1.95, "hse06_band_gap_eV": 3.15, "interface_energy_J_per_m2": 1.3, "interface_energy_with_no_reservoir_J_per_m2": 1.7, "values_are": "means over the cells", "cells_without_a_result": 0, "barrier_standard_error_eV": 0.27, "barrier_standard_error_is": "from the 0.27 eV by which such a contact's cells usually scatter", "chemical_potentials_against_the_elements_eV": {"Ga": -0.65, "N": -0.65, "Y": -1.42, "Zn": -0.12}, "cells": [{"contact_face": "(110)", "contact_strains_percent": [3.2, 1.1], "area_angstrom2": 66.2, "formula": "Ga67N68Y6Zn50", "electron_barrier_eV": 1.2, "hole_barrier_eV": 1.95, "interface_energy_J_per_m2": 1.3, "rough_electron_barriers_at_the_semiconductors_upper_and_lower_faces_from_the_field_in_its_middle_eV": [1.08, 1.31], "k_mesh": [6, 2, 1], "largest_force_eV_per_angstrom": 0.072, "relaxation_settled": true, "thickest_mixed_layer_angstrom": 0.0, "contact_atoms": 56, "contact_atoms_over_3.6_angstrom_from_the_semiconductors": 38, "structure_from_the_learned_potential": {"lattice_angstrom": [[0.0, 5.194, 0.0], [-12.754, 0.0, 0.0], [1.67, 0.403, 37.269]], "species": ["Zn", "Zn", "Zn", "Zn", "Zn", "Zn", "Zn", "Zn", "Zn", "Zn", "Zn", "Zn", "Y", "Y", "Zn", "Zn", "Ga", "Ga", "Ga", "Ga", "N", "N", "N", "N", "N", "N", "Ga", "Ga", "N", "N", "Ga", "Ga", "Ga", "Ga", "N", "N", "N", "N", "Ga", "Ga", "Ga", "N", "Ga", "Ga", "Ga", "N", "N", "N", "N", "N", "N", "N", "Ga", "Ga", "Ga", "Ga", "Ga", "N", "Ga", "N", "Ga", "N", "Ga", "N", "Ga", "N", "Ga", "N", "Ga", "N", "Ga", "N", "Ga", "N", "Ga", "N", "Ga", "N", "Ga", "N", "Ga", "N", "Ga", "N", "Ga", "N", "Ga", "N", "Ga", "N", "Ga", "N", "Ga", "N", "Ga", "N", "Ga", "N", "Ga", "N", "Ga", "N", "Ga", "N", "Ga", "N", "Ga", "N", "Ga", "N", "Ga", "N", "Ga", "N", "Ga", "N", "Ga", "N", "Ga", "N", "Ga", "Ga", "Ga", "Ga", "N", "N", "N", "N", "N", "N", "Ga", "Ga", "N", "Ga", "Ga", "N", "Ga", "Ga", "N", "N", "N", "Ga", "N", "Ga", "Ga", "N", "N", "N", "Ga", "Ga", "N", "Y", "Zn", "Zn", "Y", "Zn", "Zn", "Zn", "Zn", "Zn", "Zn", "Zn", "Zn", "Zn", "Zn", "Zn", "Zn", "Zn", "Zn", "Zn", "Zn", "Zn", "Zn", "Zn", "Zn", "Zn", "Zn", "Zn", "Zn", "Zn", "Zn", "Y", "Y", "Zn", "Zn", "Zn", "Zn", "Zn", "Zn", "Zn", "Zn"], "cartesian_positions_angstrom": [[-9.581, 0.144, -16.313], [-3.188, 0.864, -16.132], [-3.194, 3.392, -16.114], [-9.574, 2.778, -15.699], [-1.013, 4.827, -15.449], [-5.375, 4.836, -15.448], [-11.765, 1.172, -15.4], [-7.383, 1.174, -15.4], [-5.01, 2.346, -14.559], [-1.376, 2.338, -14.566], [-11.806, 3.482, -14.373], [-7.337, 3.48, -14.368], [-9.567, 5.219, -13.214], [-3.192, 4.835, -13.213], [-12.728, 0.302, -12.968], [-6.409, 0.292, -12.964], [-10.939, 2.716, -11.967], [-8.199, 2.712, -11.963], [-4.562, 2.445, -11.963], [-1.826, 2.442, -11.962], [-4.772, 0.546, -11.917], [-1.61, 0.544, -11.916], [-11.157, 0.816, -11.898], [-7.977, 0.812, -11.894], [-4.785, 3.176, -10.15], [-1.594, 3.174, -10.15], [-11.168, 0.07, -10.112], [-7.964, 0.068, -10.109], [-11.167, 3.307, -10.118], [-7.966, 3.306, -10.117], [-4.797, 5.138, -10.102], [-1.58, 5.136, -10.102], [-6.385, 2.58, -9.21], [-12.747, 2.58, -9.211], [-3.189, 0.584, -9.195], [-9.567, 0.687, -9.184], [-6.367, 0.631, -9.176], [-0.012, 0.631, -9.177], [-9.566, 2.641, -9.178], [-3.189, 2.537, -9.177], [-9.566, 5.215, -7.348], [-6.374, 3.231, -7.371], [-6.378, 5.187, -7.342], [-12.752, 5.187, -7.343], [-3.188, 5.171, -7.345], [-0.003, 3.231, -7.372], [-3.189, 3.214, -7.363], [-9.566, 3.259, -7.349], [-4.78, 0.628, -6.435], [-1.597, 0.628, -6.435], [-11.162, 0.645, -6.433], [-7.97, 0.645, -6.433], [-11.163, 2.602, -6.436], [-7.968, 2.602, -6.436], [-1.59, 2.584, -6.437], [-4.787, 2.584, -6.436], [-4.782, -0.002, -4.593], [-4.783, 3.234, -4.605], [-1.594, -0.002, -4.593], [-1.594, 3.234, -4.605], [-11.159, 0.003, -4.594], [-11.161, 3.24, -4.602], [-7.971, 0.003, -4.594], [-7.97, 3.24, -4.602], [-6.377, 2.599, -3.682], [-6.377, 0.642, -3.682], [-3.188, 2.599, -3.682], [-3.188, 0.642, -3.682], [0.0, 2.599, -3.682], [0.0, 0.642, -3.682], [-9.565, 2.599, -3.682], [-9.565, 0.642, -3.682], [-3.188, 0.002, -1.841], [-3.188, 3.239, -1.841], [0.0, 0.002, -1.841], [0.0, 3.239, -1.841], [-9.565, 0.002, -1.841], [-9.565, 3.239, -1.841], [-6.377, 0.002, -1.841], [-6.377, 3.239, -1.841], [-4.783, 2.599, -0.92], [-4.783, 0.642, -0.92], [-1.594, 2.599, -0.92], [-1.594, 0.642, -0.92], [-11.16, 2.599, -0.92], [-11.16, 0.642, -0.92], [-7.971, 2.599, -0.92], [-7.971, 0.642, -0.92], [-1.594, 0.002, 0.92], [-1.594, 3.239, 0.92], [-11.16, 0.002, 0.92], [-11.16, 3.239, 0.92], [-7.971, 0.002, 0.92], [-7.971, 3.239, 0.92], [-4.783, 0.002, 0.92], [-4.783, 3.239, 0.92], [-3.188, 2.599, 1.841], [-3.188, 0.642, 1.841], [0.0, 2.599, 1.841], [0.0, 0.642, 1.841], [-9.565, 2.599, 1.841], [-9.565, 0.642, 1.841], [-6.377, 2.599, 1.841], [-6.377, 0.642, 1.841], [0.0, 0.002, 3.682], [0.0, 3.239, 3.682], [-9.565, 0.002, 3.682], [-9.565, 3.239, 3.682], [-6.377, 0.002, 3.682], [-6.377, 3.239, 3.682], [-3.188, 0.002, 3.682], [-3.188, 3.239, 3.682], [-1.591, 2.597, 4.578], [-1.594, 0.645, 4.587], [-11.156, 2.6, 4.599], [-11.156, 0.643, 4.605], [-7.972, 2.601, 4.601], [-7.972, 0.643, 4.612], [-4.786, 2.598, 4.593], [-4.789, 0.641, 4.606], [-1.594, 5.193, 6.405], [-11.134, 5.2, 6.436], [-4.813, 5.199, 6.442], [-7.971, 5.208, 6.452], [-1.583, 3.239, 6.424], [-4.79, 3.239, 6.439], [-7.977, 3.25, 6.447], [-11.15, 3.242, 6.451], [-3.19, 0.635, 7.316], [-12.752, 0.64, 7.321], [-3.177, 2.586, 7.299], [-12.752, 2.593, 7.327], [-9.554, 0.651, 7.396], [-6.391, 2.609, 7.361], [-9.552, 2.608, 7.379], [-6.399, 0.651, 7.408], [-12.746, 5.194, 9.129], [-3.192, 5.184, 9.132], [-3.122, 3.239, 9.16], [-6.337, 3.279, 9.183], [-9.594, 3.273, 9.213], [-9.552, 5.223, 9.244], [-0.033, 3.247, 9.224], [-6.401, 5.226, 9.274], [-4.736, 2.61, 9.964], [-11.197, 0.696, 10.026], [-1.592, 0.592, 10.023], [-4.749, 0.682, 10.019], [-11.176, 2.621, 10.042], [-1.6, 2.501, 10.123], [-8.003, 0.478, 10.366], [-7.931, 2.787, 10.666], [-11.149, 0.625, 11.977], [-4.694, 0.837, 11.991], [-1.507, 4.96, 12.068], [-8.588, 0.116, 12.342], [-4.628, 3.452, 12.334], [-10.478, 3.461, 12.639], [-2.621, 2.296, 13.043], [-0.007, 2.353, 13.126], [-6.363, 4.694, 13.448], [-5.88, 2.048, 14.048], [-10.138, 1.447, 14.128], [-3.717, 5.05, 14.142], [-12.119, 4.897, 14.178], [-8.273, 3.299, 14.334], [-1.532, 3.598, 14.996], [-1.508, 1.047, 15.014], [-7.887, 0.662, 15.05], [-12.023, 2.311, 15.827], [-5.612, 4.848, 15.909], [-3.822, 2.302, 15.782], [-10.133, 4.655, 15.804], [-9.212, 2.236, 16.62], [-2.94, 4.893, 16.704], [-6.567, 2.28, 16.604], [-0.167, 4.887, 16.736], [-11.03, 0.941, 17.961], [-4.767, 3.55, 18.02], [-4.758, 0.97, 18.025], [-11.052, 3.533, 17.993], [-7.91, 4.802, 17.988], [-1.535, 2.317, 18.003], [-6.613, 2.229, 19.345], [-0.17, 4.92, 19.292], [-9.218, 2.216, 19.352], [-2.864, 4.918, 19.283], [-10.14, 4.687, 20.154], [-3.789, 2.288, 20.116], [-5.69, 4.679, 20.189], [-12.007, 2.28, 20.097]]}, "structure_relaxed_in_r2scan": {"lattice_angstrom": [[0.0, 5.194, 0.0], [-12.754, 0.0, 0.0], [1.655, 0.453, 37.304]], "species": ["Zn", "Zn", "Zn", "Zn", "Zn", "Zn", "Zn", "Zn", "Zn", "Zn", "Zn", "Zn", "Y", "Y", "Zn", "Zn", "Ga", "Ga", "Ga", "Ga", "N", "N", "N", "N", "N", "N", "Ga", "Ga", "N", "N", "Ga", "Ga", "Ga", "Ga", "N", "N", "N", "N", "Ga", "Ga", "Ga", "N", "Ga", "Ga", "Ga", "N", "N", "N", "N", "N", "N", "N", "Ga", "Ga", "Ga", "Ga", "Ga", "N", "Ga", "N", "Ga", "N", "Ga", "N", "Ga", "N", "Ga", "N", "Ga", "N", "Ga", "N", "Ga", "N", "Ga", "N", "Ga", "N", "Ga", "N", "Ga", "N", "Ga", "N", "Ga", "N", "Ga", "N", "Ga", "N", "Ga", "N", "Ga", "N", "Ga", "N", "Ga", "N", "Ga", "N", "Ga", "N", "Ga", "N", "Ga", "N", "Ga", "N", "Ga", "N", "Ga", "N", "Ga", "N", "Ga", "N", "Ga", "N", "Ga", "N", "Ga", "Ga", "Ga", "Ga", "N", "N", "N", "N", "N", "N", "Ga", "Ga", "N", "Ga", "Ga", "N", "Ga", "Ga", "N", "N", "N", "Ga", "N", "Ga", "Ga", "N", "N", "N", "Ga", "Ga", "N", "Y", "Zn", "Zn", "Y", "Zn", "Zn", "Zn", "Zn", "Zn", "Zn", "Zn", "Zn", "Zn", "Zn", "Zn", "Zn", "Zn", "Zn", "Zn", "Zn", "Zn", "Zn", "Zn", "Zn", "Zn", "Zn", "Zn", "Zn", "Zn", "Zn", "Y", "Y", "Zn", "Zn", "Zn", "Zn", "Zn", "Zn", "Zn", "Zn"], "cartesian_positions_angstrom": [[-9.57, 0.13, -16.329], [-3.189, 0.864, -16.098], [-3.202, 3.39, -16.117], [-9.573, 2.759, -15.683], [-1.006, 4.845, -15.435], [-5.375, 4.851, -15.44], [-11.754, 1.186, -15.415], [-7.386, 1.183, -15.419], [-4.995, 2.307, -14.576], [-1.384, 2.298, -14.592], [-11.799, 3.488, -14.369], [-7.343, 3.486, -14.377], [-9.568, 5.224, -13.21], [-3.187, 4.831, -13.201], [-12.71, 0.297, -12.96], [-6.424, 0.3, -12.964], [-10.94, 2.732, -11.955], [-8.204, 2.726, -11.95], [-4.595, 2.451, -11.97], [-1.795, 2.453, -11.968], [-4.784, 0.551, -11.914], [-1.594, 0.556, -11.911], [-11.149, 0.831, -11.886], [-7.982, 0.824, -11.886], [-4.783, 3.183, -10.146], [-1.596, 3.185, -10.145], [-11.166, 0.084, -10.106], [-7.965, 0.08, -10.106], [-11.17, 3.318, -10.102], [-7.96, 3.315, -10.101], [-4.799, 5.146, -10.104], [-1.579, 5.148, -10.102], [-6.381, 2.588, -9.21], [-12.751, 2.591, -9.211], [-3.19, 0.596, -9.191], [-9.566, 0.702, -9.173], [-6.366, 0.642, -9.168], [-0.012, 0.644, -9.168], [-9.566, 2.654, -9.179], [-3.189, 2.547, -9.187], [-9.566, 5.222, -7.348], [-6.372, 3.237, -7.363], [-6.378, 5.192, -7.343], [-12.753, 5.193, -7.344], [-3.189, 5.178, -7.35], [-0.005, 3.238, -7.364], [-3.189, 3.22, -7.364], [-9.566, 3.266, -7.342], [-4.78, 0.634, -6.432], [-1.598, 0.634, -6.432], [-11.162, 0.653, -6.429], [-7.969, 0.652, -6.429], [-11.164, 2.607, -6.437], [-7.967, 2.607, -6.437], [-1.592, 2.588, -6.439], [-4.785, 2.588, -6.438], [-4.782, -0.001, -4.596], [-4.782, 3.236, -4.6], [-1.595, -0.001, -4.596], [-1.595, 3.237, -4.601], [-11.159, 0.004, -4.596], [-11.161, 3.242, -4.597], [-7.971, 0.004, -4.596], [-7.97, 3.242, -4.597], [-6.377, 2.599, -3.682], [-6.377, 0.642, -3.682], [-3.188, 2.599, -3.682], [-3.188, 0.642, -3.682], [0.0, 2.599, -3.682], [0.0, 0.642, -3.682], [-9.565, 2.599, -3.682], [-9.565, 0.642, -3.682], [-3.188, 0.002, -1.841], [-3.188, 3.239, -1.841], [0.0, 0.002, -1.841], [0.0, 3.239, -1.841], [-9.565, 0.002, -1.841], [-9.565, 3.239, -1.841], [-6.377, 0.002, -1.841], [-6.377, 3.239, -1.841], [-4.783, 2.599, -0.92], [-4.783, 0.642, -0.92], [-1.594, 2.599, -0.92], [-1.594, 0.642, -0.92], [-11.16, 2.599, -0.92], [-11.16, 0.642, -0.92], [-7.971, 2.599, -0.92], [-7.971, 0.642, -0.92], [-1.594, 0.002, 0.92], [-1.594, 3.239, 0.92], [-11.16, 0.002, 0.92], [-11.16, 3.239, 0.92], [-7.971, 0.002, 0.92], [-7.971, 3.239, 0.92], [-4.783, 0.002, 0.92], [-4.783, 3.239, 0.92], [-3.188, 2.599, 1.841], [-3.188, 0.642, 1.841], [0.0, 2.599, 1.841], [0.0, 0.642, 1.841], [-9.565, 2.599, 1.841], [-9.565, 0.642, 1.841], [-6.377, 2.599, 1.841], [-6.377, 0.642, 1.841], [0.0, 0.002, 3.682], [0.0, 3.239, 3.682], [-9.565, 0.002, 3.682], [-9.565, 3.239, 3.682], [-6.377, 0.002, 3.682], [-6.377, 3.239, 3.682], [-3.188, 0.002, 3.682], [-3.188, 3.239, 3.682], [-1.592, 2.595, 4.583], [-1.594, 0.643, 4.582], [-11.158, 2.598, 4.598], [-11.155, 0.642, 4.599], [-7.971, 2.598, 4.598], [-7.97, 0.642, 4.604], [-4.785, 2.597, 4.598], [-4.789, 0.64, 4.604], [-1.595, 5.188, 6.406], [-11.138, 5.193, 6.434], [-4.809, 5.192, 6.445], [-7.969, 5.199, 6.446], [-1.584, 3.235, 6.425], [-4.786, 3.234, 6.442], [-7.97, 3.244, 6.44], [-11.155, 3.236, 6.445], [-3.19, 0.632, 7.309], [-12.752, 0.637, 7.308], [-3.175, 2.58, 7.318], [-12.755, 2.586, 7.34], [-9.551, 0.645, 7.373], [-6.389, 2.598, 7.365], [-9.552, 2.597, 7.364], [-6.399, 0.644, 7.398], [-12.752, 5.189, 9.127], [-3.187, 5.18, 9.136], [-3.122, 3.231, 9.17], [-6.347, 3.265, 9.189], [-9.575, 3.257, 9.188], [-9.552, 5.21, 9.227], [-0.028, 3.239, 9.218], [-6.404, 5.215, 9.271], [-4.738, 2.602, 9.967], [-11.19, 0.69, 10.003], [-1.591, 0.592, 10.014], [-4.754, 0.681, 10.01], [-11.162, 2.61, 10.023], [-1.593, 2.5, 10.18], [-8.008, 0.473, 10.342], [-7.946, 2.759, 10.664], [-11.145, 0.647, 11.963], [-4.653, 0.834, 11.987], [-1.477, 4.974, 12.064], [-8.598, 0.076, 12.324], [-4.605, 3.452, 12.355], [-10.499, 3.475, 12.574], [-2.586, 2.312, 13.004], [0.025, 2.355, 13.184], [-6.374, 4.707, 13.431], [-5.928, 2.065, 14.011], [-10.151, 1.488, 14.108], [-3.715, 5.078, 14.13], [-12.091, 4.881, 14.152], [-8.278, 3.349, 14.418], [-1.531, 3.581, 14.99], [-1.499, 1.035, 14.991], [-7.9, 0.708, 15.04], [-12.045, 2.255, 15.852], [-5.647, 4.876, 15.905], [-3.799, 2.255, 15.782], [-10.134, 4.733, 15.836], [-9.244, 2.234, 16.635], [-2.936, 4.89, 16.689], [-6.572, 2.282, 16.606], [-0.17, 4.882, 16.727], [-11.059, 0.962, 17.969], [-4.777, 3.564, 17.999], [-4.753, 0.99, 18.009], [-11.057, 3.552, 18.014], [-7.916, 4.797, 18.005], [-1.544, 2.335, 18.017], [-6.615, 2.244, 19.372], [-0.184, 4.939, 19.322], [-9.22, 2.227, 19.377], [-2.876, 4.943, 19.296], [-10.161, 4.782, 20.167], [-3.792, 2.288, 20.104], [-5.676, 4.759, 20.177], [-12.022, 2.262, 20.091]]}}], "notes_on_the_results": {"notes": ["the search could add or remove atoms at the chemical potentials given, as if from a reservoir, and the interface energy includes what that gained; had the two crystals been their only source, with pure elements left over, the same cells would give 1.70 J/m², or less if those elements reacted in turn"]}, "run_times": ["structure search with the learned potential PET-MAD (191 atoms): 1,239 s on 16 vCPUs (AMD EPYC).", "r²SCAN relaxation in our DFT code (191 atoms): 512 s on 16 vCPUs (AMD EPYC).", "r²SCAN single point in our DFT code (191 atoms): 1,575 s on 16 vCPUs (AMD EPYC)."]}